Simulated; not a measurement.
{"material": "amorphous Nb₃₅La₃₄Zr₃₁ oxide", "nominal_atomic_percent": {"La": 11.31, "Nb": 11.65, "O": 66.72, "Zr": 10.32}, "how_its_cells_were_made": "The learned potential PET-MAD-S 1.6 cooled 6 melts of about 99 atoms (starting temperature 3800 to 4400 K) at 83 to 98 K/ps, with its pressure corrected to DFT's, to 45% of their starting temperature, and then to 300 K in a few ps. VASP, in r²SCAN+rVV10 without spin, then relaxed each glass's atoms and volume at 0 K. Springs kept the hot anions from pairing. So fast a quench leaves more disorder than a real glass has, and the composition may really crystallise or unmix.", "cell": "Number 4 of 6. One cell's values scatter about the glass's.", "atoms_in_the_cell": {"La": 12, "Nb": 12, "O": 68, "Zr": 10}, "structure": {"method": "A learned potential's quench, last relaxed in r²SCAN+rVV10 by our DFT code.", "cubic_cell_side_angstrom": 11.284, "positions_angstrom": {"La": [[7.89, 8.1, 3.76], [11.17, 7.42, 9.26], [2.91, 1.36, 4.58], [4.64, 9.44, 9.67], [9.48, 4.08, 10.17], [8.82, 4.36, 3.63], [4.29, 8.5, 4.56], [10.72, 9.91, 1.78], [2.77, 4.31, 7.56], [7.01, 0.45, 4.86], [5.61, 2.63, 10.37], [2.46, 5.29, 3.05]], "Nb": [[10.65, 2.49, 6.26], [0.85, 8.14, 5.36], [5.02, 4.3, 5.0], [10.86, 6.59, 1.53], [2.78, 10.9, 1.61], [8.61, 0.83, 8.58], [4.78, 0.81, 7.4], [5.48, 2.41, 2.28], [1.77, 10.21, 7.65], [5.73, 6.11, 1.73], [2.28, 3.15, 0.18], [3.32, 6.01, 10.35]], "O": [[6.15, 0.9, 0.94], [7.52, 5.76, 7.29], [0.91, 7.75, 1.58], [6.56, 1.71, 7.15], [6.87, 3.24, 1.06], [7.97, 6.48, 10.44], [9.16, 2.67, 8.1], [5.05, 4.43, 2.8], [2.54, 5.12, 0.64], [10.96, 9.05, 4.17], [7.28, 5.89, 2.79], [10.0, 8.81, 10.8], [1.29, 10.37, 0.36], [4.47, 5.84, 8.76], [1.85, 5.94, 9.19], [3.27, 3.63, 9.84], [2.45, 1.24, 0.1], [9.22, 6.49, 4.77], [6.11, 9.91, 3.42], [8.04, 1.55, 10.29], [9.29, 4.03, 6.05], [5.06, 0.63, 9.25], [1.32, 0.52, 2.73], [9.28, 0.95, 6.39], [6.31, 8.04, 8.6], [7.05, 4.05, 9.14], [5.18, 4.03, 6.87], [3.4, 1.92, 7.05], [9.54, 2.97, 1.7], [11.17, 5.35, 2.84], [4.04, 0.9, 2.48], [0.55, 0.93, 5.79], [1.56, 3.12, 2.07], [1.41, 0.44, 8.66], [3.48, 7.72, 10.78], [6.41, 8.23, 5.66], [3.72, 10.39, 7.71], [5.38, 5.63, 11.17], [1.79, 8.92, 8.88], [0.55, 2.79, 10.63], [10.15, 0.18, 9.21], [10.44, 0.8, 0.76], [6.58, 7.96, 1.49], [4.25, 10.19, 0.58], [10.85, 2.92, 4.37], [7.36, 1.74, 3.03], [2.36, 9.25, 5.86], [4.3, 6.96, 2.47], [6.74, 9.59, 10.79], [6.95, 3.94, 5.04], [5.11, 2.32, 4.21], [4.53, 6.06, 4.97], [9.22, 7.88, 7.64], [10.02, 0.39, 3.5], [0.28, 6.84, 6.58], [8.52, 9.85, 5.43], [8.24, 10.51, 1.53], [10.78, 5.8, 11.13], [9.34, 7.73, 1.82], [2.01, 7.17, 4.35], [4.19, 2.93, 0.93], [0.62, 3.33, 7.22], [7.51, 10.67, 7.99], [2.92, 9.73, 2.98], [3.06, 3.78, 4.94], [10.17, 5.38, 8.53], [0.09, 9.64, 6.76], [4.85, 11.27, 5.64]], "Zr": [[7.38, 3.67, 7.06], [8.16, 8.28, 0.0], [6.47, 6.06, 9.09], [11.17, 2.0, 2.55], [9.55, 6.07, 6.71], [6.12, 10.19, 1.43], [0.59, 0.69, 10.51], [10.34, 10.78, 5.29], [7.55, 8.81, 7.16], [8.27, 1.35, 1.17]]}}, "density": {"method": "The volume that VASP's r²SCAN+rVV10 gave after the learned potential's quench.", "known_error": "It was 4% from the measured density (root mean square) in 45 oxide glasses and dense films.", "g_per_cm3": 5.53}, "thermal_conductivity": {"method": "Calculated by the harmonic theory of Allen and Feldman, in r²SCAN+rVV10 without spin, by our plane-wave PAW DFT code. That relaxed the cell's atoms again at its volume, to 0.003 eV/Å, and found its force constants by perturbation theory, at 500 eV and Γ. They were interpolated to 4×4×4 wavevectors, with the long-ranged forces of the Born charges. A mode's diffusivity sums its couplings to the others by the heat flux, and we gave that sum's delta function a Gaussian's standard deviation of 0.99 meV, which is four spacings of the lower half of the modes. The modes have Bose–Einstein statistics, and the structure is frozen at every temperature. Anharmonicity, the long free paths of sound waves, any electrons' heat and a film's interfaces are left out.", "known_error": "It usually reads low, and it failed its check on films. For about 55 bulk oxide glasses at room temperature, it gave a median 0.8 of the measured value, and 0.65 to 1.1 for eight in ten. About a quarter of those were measured as diffusivities, which we multiplied by our own heat capacities. For 19 oxide and nitride films the median was 0.8 too, but that range was 0.5 to 1.6, and it predicted the changes between one laboratory's films no better than assuming none. In–Zn and In–Ga–Zn oxides read 0.45 to 0.75, and no oxide of Hf or Zr could be checked. Other temperatures are nearly unchecked, and the cold values can be much lower still, as Si₃N₄'s was at 100 K.", "at_300_k_w_per_m_k": 0.788, "along_x_y_and_z_at_300_k_w_per_m_k": [0.811, 0.783, 0.771], "by_temperature_w_per_m_k": {"100 K": 0.41, "150 K": 0.557, "200 K": 0.662, "250 K": 0.736, "300 K": 0.788, "400 K": 0.853, "500 K": 0.889, "600 K": 0.91}}, "dielectric_response": {"method": "Perturbation theory in r²SCAN+rVV10 by our DFT code, on a shifted 2×2×2 mesh, with the ions' part from the harmonic modes at Γ. One soft mode can dominate that part in a cell.", "known_error": "These weren't themselves checked against measurements. In 356 oxide cells both constants were a median 2% above those of a method in VASP, whose static constant erred by about 25% against measured oxides. That one was 1.6 to 1.8 times too high for five of nine films with much La or Zr, and only 0.4 to 0.6 of the four highest measured constants, those of Nb₂O₅, SrTa₂O₆, LaLuO₃ and a bismuth borate.", "electronic_dielectric_constant": 4.46, "static_dielectric_constant": 22.6, "mean_born_charges_e": {"La": 4.4, "Nb": 5.47, "O": -2.49, "Zr": 5.11}}, "run_times": ["r²SCAN+rVV10 relaxation, perturbation theory with a field and Allen–Feldman sums in our DFT code (102 atoms): 647 s on 16 vCPUs (AMD EPYC)."]}